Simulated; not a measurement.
{"formula": "Rb4Y3PuO8", "space_group": "R-3m", "property": "relaxed structure and formation energy", "method": {"name": "r²SCAN+U (U = 1 eV on Pu)", "program": "dft", "known_error": "On 18 oxides and halides of Np and Pu in our tests, each left out of the fit of its elements' energies, it missed measured formation enthalpies by 0.04 eV per atom on average, but, partly against estimated enthalpies, it put some halides 0.05 to 0.27 too low."}, "notes": ["A learned potential took the relaxation's first steps, and DFT finished it. No distortion of lower symmetry was looked for, except any that an order of spins or orbitals brings, so the crystal may be unstable against one.", "The values with spin–orbit coupling rest on a further run, with no atom moved and the spins started along c. All the others leave it out.", "The hull is built from a list of measured and predicted phases of these elements, in the same method. Most of those were relaxed by a learned potential and then loosely by DFT, which in a few left the potential's cell as it was.", "The energies of the metals with a U, and of O₂, F₂ and Cl₂, each have a shift that is fitted to measured formation enthalpies.", "The density takes Pu's mass number as 244.", "A label such as Rb1 counts that element's sites, in the structure's order.", "The formation energy is relative to bcc Rb, hcp Y (ferromagnetic in r²SCAN, unlike the real metal; the moments lower that metal by about 40 meV per Y atom), Pu's fitted energy and O₂'s fitted energy.", "Our list of phases has no other structure of this formula, so none was compared.", "The moments on plutonium are the spins alone, without the orbital moment, which opposes the spin and is usually as large or larger. The real moments on plutonium, and their order, may be quite different, or they may vanish. With five 5f electrons plutonium's real moment is about 1 μB at most, and with six it is zero, so a larger spin here doesn't mean a larger real moment.", "Plutonium has no stable isotope, so this crystal is radioactive.", "The formation energy isn't corrected for spin–orbit coupling.", "In our tests on NpO₂ and PuO₂, the gap in r²SCAN+U was 0.9 to 1.4 eV too narrow (against the measured gaps in McCleskey et al., J. Appl. Phys. 113, 013515, 2013).", "With spin–orbit coupling a gap in r²SCAN+U is usually too narrow, so it needn't be nearer the real one than the gap without.", "r²SCAN+U can choose the wrong magnetic order, or give one to a crystal that really has none."], "caution": "Some of these results are doubtful; see the notes after them.", "structure": {"cell": {"a": 7.041, "c": 19.526}, "sites": [["Rb", "3a", 0, 0, 0], ["Rb", "9e", 0.5, 0, 0], ["Y", "9d", 0.5, 0, 0.5], ["Pu", "3b", 0, 0, 0.5], ["O", "6c", 0, 0, 0.2255], ["O", "18h", 0.1625, 0.8375, 0.1077]], "relaxed_in": "r²SCAN+U (U = 1 eV on Pu)", "before_relaxation": {"source": "a calculated one from the Alexandria database", "space_group": "R-3m", "cell": {"a": 7.088, "c": 19.699}, "sites": [["Rb", "3a", 0, 0, 0], ["Rb", "9e", 0.5, 0, 0], ["Y", "9d", 0.5, 0, 0.5], ["Pu", "3b", 0, 0, 0.5], ["O", "6c", 0, 0, 0.2254], ["O", "18h", 0.1647, 0.8353, 0.1079]]}}, "values": {"formation_energy_eV_per_atom": -2.954, "energy_above_hull_meV_per_atom": 0, "band_gap_eV": 1.19, "density_g_per_cm3": 5.83, "volume_Å3_per_atom": 17.47, "magnetic_order": "ferromagnetic", "kind_of_order_is_decided_in_this_method": false, "net_moment_μB_per_formula_unit": 5.0, "band_gap_with_spin_orbit_eV": 0.99, "dimensions_of_bonding": 3, "is_polar": false, "nearest_neighbours_Å": {"Y–O": 2.31, "Pu–O": 2.38, "Rb–O": 2.89}, "neighbours": {"Rb1": "6 O at 2.89 Å", "Rb2": "6 O (2 at 2.93 and 4 at 2.94 Å)", "Y": "6 O (4 at 2.31 and 2 at 2.33 Å) [YO₆ octahedron, angles 82 to 98°]", "Pu": "6 O at 2.38 Å [PuO₆ octahedron, angles 81 to 99°]", "O1": "3 Y at 2.33 Å and 3 Rb at 2.93 Å", "O2": "2 Y at 2.31 Å, 1 Pu at 2.38 Å and 3 Rb (1 at 2.89 and 2 at 2.94 Å)"}, "shortest_distances_of_other_pairs_Å": {"Rb–Rb": 3.52, "Y–Y": 3.52, "Y–Pu": 3.52, "Rb–Y": 3.84, "Rb–Pu": 3.84}, "lowest_mixture_of_other_formulas": [{"formula": "RbYO2", "space_group": "P6_3/mmc", "share_of_atoms": 0.75, "formation_energy_eV_per_atom": -3.031, "structure_is_by_analogy": true}, {"formula": "RbPu2O4", "space_group": "Pnma", "share_of_atoms": 0.219, "formation_energy_eV_per_atom": -3.103, "structure_is_by_analogy": true}, {"formula": "Rb", "share_of_atoms": 0.031}], "energy_above_that_mixture_meV_per_atom": -2}, "notes_on_the_results": {"notes": ["Through its 6 O, Y shares edges with 4 Y and 2 Pu. Through its 6 O, Pu shares edges with 6 Y. That count leaves out Rb.", "The magnetic order is undecided, since the lowest states are too close to rank with confidence. The spins lie 7.0 Å or more apart and hardly couple, so they would be paramagnetic at all but the lowest temperatures.", "The gap depends on the order: in r²SCAN+U and on the same k-points, another state, with opposed spins and no net moment, has a gap that is 0.12 eV wider.", "Occupations of the f shells' natural orbitals, out of 1 for each spin, with U = 1 eV on Pu: Pu, majority 0.99 × 3, 0.98 × 2, 0.10, 0.07 and minority 0.07, 0.05, 0.04, 0.02 × 3, 0.00. These 5f orbitals are found without spin–orbit coupling, which would mix them, so the real states are combinations of them.", "The electrons with a U may settle in several states, and this is the lowest that a search found in this cell. The orbitals with a U have less symmetry than the starting structure, and the atoms were free to follow.", "Whether the band gap is direct is left open, since the calculated cell is nearly 4 copies of a smaller one, whose bands it folds together."]}, "run_times": {"relaxation_and_ground_state": ["The learned potential PET-OMat, first guess at the structure, which DFT may not use (16 atoms): 10 s on 4 vCPUs (AMD EPYC).", "r²SCAN+U single point, 9 runs (16 atoms, spin-polarised): from 32 s (3×3×3 k-mesh, light settings) to 1.8 min (50 k-points) on 4 vCPUs (Intel Xeon), summing to 9.5 min.", "r²SCAN+U single point, 3 runs (32 atoms, spin-polarised, light settings): from 19 s to 32 s (both of those: 24 k-points) on 16 vCPUs (Intel Xeon), summing to 76 s.", "r²SCAN+U search for the lowest filling of the orbitals, 2 runs (16 atoms, 2×2×2 k-mesh, spin-polarised, light settings): 39 s to 3.1 min each on 4 vCPUs (Intel Xeon).", "r²SCAN+U relaxation, 5 runs (spin-polarised): from 72 s (16 atoms, 135 k-points, 2 steps) to 3.2 min (16 atoms, 72 k-points, 6 steps) on 16 vCPUs, summing to 9.0 min.", "r²SCAN+U single point with band energies, 2 runs (16 atoms, 144 k-points, spin-polarised): 35 s (bands at 5 k-points) and 70 s (bands at 88 k-points) on 16 vCPUs (Intel Xeon).", "r²SCAN+U single point with band energies (16 atoms, 3×3×3 k-mesh, bands at 12 k-points, spin-polarised): 49 s on 4 vCPUs (Intel Xeon).", "r²SCAN+U+SOC single point with band energies, 2 runs (16 atoms, 3×3×3 k-mesh): 2.0 min (bands at 12 k-points) and 4.8 min (with a search for the band edges over many further k-points) on 16 vCPUs (Intel Xeon).", "Together these used 6.0 vCPU-hours."]}}